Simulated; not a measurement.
{"formula": "Co2MnSi", "space_group": "Fm-3m", "property": "surface energy and work function", "of": {"face": "(1 1 0)", "termination": "Co2MnSi, with Co2MnSi at 1.97 Å beneath it as cut"}, "method": {"name": "r²SCAN on a slab", "program": "dft", "known_error": "In our r²SCAN tests on four faces of Fe and Ni, work functions were 0.25 to 1.0 eV too low, and Fe's mean surface energy matched measurement; other magnets' are untested."}, "notes": ["The slab was started in the crystal's magnetic order, and no other was tried at the face.", "The surface stress is rough: in our test on one face of a metal, it went from 0.8 to 1.9 N/m with the mesh and the thickness.", "The moments are sizes, for each element's outermost atoms, however deep those lie. Each is within a sphere whose radius is about 0.4 of its atom's shortest bond, so a change in that bond at the face changes the value by that alone.", "The cut breaks 18.1 Co–Co (2.79 Å), 18.1 Co–Mn (2.42 Å), 18.1 Co–Si (2.42 Å) and 18.1 Mn–Si (2.79 Å) bonds per nm², for the two new faces together.", "The slab is bare and stoichiometric. A learned potential (PET-OMat) chose its cut and starting positions, from which r²SCAN relaxed it. A reconstruction may have been missed, and no other thickness was tried.", "The remaining notes are on the crystal's structure and ground state.", "r²SCAN can give a metal moments that are too large, or that the real one lacks, and can choose the wrong order."], "values": {"surface_energy_J_per_m2": 2.41, "work_function_eV": 4.71, "tensile_surface_stress_averaged_over_directions_N_per_m": 1.9, "outer_atoms_move_out_from_slab_middle_A": {"Co": 0.0, "Mn": 0.07, "Si": -0.09}, "moment_within_spheres_of_topmost_atoms_μB": {"Co": 1.34, "Mn": 3.61}, "their_moment_within_spheres_in_the_crystal_μB": {"Co": 1.08, "Mn": 3.08}}, "structure": {"cell": {"a": 5.584}, "sites": [["Co", "8c", 0.25, 0.25, 0.25], ["Mn", "4a", 0, 0, 0], ["Si", "4b", 0.5, 0.5, 0.5]], "relaxed_in": "r²SCAN", "starting_structure": "a calculated one from the Materials Project", "slab": {"atoms": 24, "thickness_A": 11.8, "surface_cell": {"a": 3.95, "b": 5.58, "gamma": 90.0}}}, "ground_state": {"method": "r²SCAN", "program": "dft", "energy_above_hull_meV_per_atom": 0, "magnetic_order": "ferromagnetic"}, "run_times": {"this_property": ["The learned potential PET-OMat, first guess at the structure, which DFT may not use (4 atoms): 10 s on 4 vCPUs (AMD EPYC).", "The learned potential PET-OMat, screening and relaxations of candidate slabs, 3 runs (at most 96 atoms): from 21 s (1 face) to 56 s (7 faces) on 16 vCPUs (AMD EPYC), summing to 1.8 min.", "r²SCAN relaxation in a fixed cell, 3 runs (spin-polarised, cell with vacuum): from 76 s (16 atoms, 100 k-points, 4 steps) to 23 min (16 atoms, 100 k-points, 7 steps) on 16 vCPUs (AMD EPYC), summing to 34 min.", "r²SCAN single point, 3 runs (spin-polarised, cell with vacuum): from 93 s (16 atoms, 196 k-points) to 2.8 min (24 atoms, 140 k-points) on 16 vCPUs, summing to 6.3 min.", "r²SCAN single point, 3 runs (4 atoms, spin-polarised): from 48 s (4,116 k-points) to 2.4 min (4,620 k-points) on 4 vCPUs (AMD EPYC), summing to 4.2 min.", "r²SCAN relaxation in a fixed cell, with its SCF unconverged (16 atoms, 100 k-points, spin-polarised, cell with vacuum, 2 steps): 2.6 min on 16 vCPUs (AMD EPYC).", "Together these used 12 vCPU-hours.", "These runs were for 3 cuts of its faces together."]}}